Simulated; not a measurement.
{"formula": "Mg6PtZn", "space_group": "I4/mmm", "property": "Bader charges", "method": {"name": "r²SCAN, with Bader's analysis of the density", "program": "our DFT code", "known_error": "In our tests on over 100 crystals, our DFT code's and VASP's mean charges of an element differed by 0.01 e in the median, and by about 0.3 e at most, in perchlorates, where our DFT code's match a calculation with all the electrons."}, "notes": ["Sites are numbered by element in the order of the structure's list, and are given only where an element's atoms differ by 0.05 e or more.", "A Bader charge is not an oxidation state: in a salt it's usually smaller, and in an alloy it also counts how the atoms share the space.", "Our own script averages the atoms' charges, and gives any maximum of the density on a bond between two like atoms of a non-metal or metalloid to those atoms.", "Electrons between the atoms, as in an electride, count as an atom's unless the density has a maximum there.", "The values leave out spin–orbit coupling."], "structure": {"cell": {"a": 4.611, "c": 14.358}, "sites": [["Mg", "4e", 0, 0, 0.2468], ["Mg", "8g", 0, 0.5, 0.1052], ["Pt", "2a", 0, 0, 0], ["Zn", "2b", 0, 0, 0.5]], "relaxed_in": "r²SCAN", "starting_structure": "a calculated one from the Alexandria database"}, "values": {"mean_charges_e": {"Mg": 0.85, "Pt": -3.58, "Zn": -1.53}, "charges_of_unlike_sites_e": {"Mg1": -0.31, "Mg2": 1.44}, "mean_basin_volumes_Å3": {"Mg": 13.4, "Pt": 43.6, "Zn": 28.6}}, "ground_state": {"method": "r²SCAN", "program": "our DFT code", "energy_above_hull_meV_per_atom": 65, "magnetic_order": "none"}, "run_times": {"this_property": ["Our DFT code, r²SCAN single point with Bader charges (8 atoms, 576 k-points): 18 s on 4 vCPUs (AMD EPYC)."]}}